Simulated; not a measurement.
{"formula": "PbSnS3", "space_group": "Pnma", "property": "shifts of the vibrations at Γ with pressure", "method": {"name": "harmonic modes at Γ, from force constants by displacements in r²SCAN+rVV10, in cells with 2% less and more volume, with the shape and atoms relaxed", "program": "The DFT code, with our own scripts for the modes and their slopes", "known_error": "In our tests on 14 insulators without moments, half of 62 measured slopes, all under 10 cm⁻¹ per GPa, were met within 0.4, and nine in ten within 1.1."}, "notes": ["A Grüneisen parameter is −d ln ν/d ln V, and a slope is that times the frequency over the bulk modulus, both at zero pressure and 0 K.", "Under 50 cm⁻¹ neither a Grüneisen parameter nor a slope counts as a value, since a small error in the forces can change them much.", "In our tests, two codes' Grüneisen parameters differed by up to 0.15 for lines above 170 cm⁻¹, and mostly by up to 0.4 for those from 90 to 150, and none under 90 was compared. For a line near 90 cm⁻¹ that pressure softens fast, they were −5.9 and −4.4.", "Polar modes are taken at their transverse frequencies.", "The vibrations are calculated without spin–orbit coupling, which can shift them with such heavy atoms."], "caution": "The crystal's structure or ground state is in some doubt; see the notes after the results.", "structure": {"cell": {"a": 8.783, "b": 3.811, "c": 14.06}, "sites": [["Pb", "4c", -0.0054, 0.25, 0.1729], ["Sn", "4c", 0.1683, 0.25, 0.552], ["S", "4c", 0.0181, 0.25, 0.3947], ["S", "4c", 0.1598, 0.25, 0.9928], ["S", "4c", 0.2852, 0.25, 0.7132]], "relaxed_in": "r²SCAN+rVV10", "starting_structure": "a calculated one from the Materials Project"}, "values": {"highest_mode_slope_cm-1_per_GPa": 4.7, "highest_mode_gruneisen_parameter": 0.5, "least_gruneisen_parameter_of_modes_from_50_cm-1": -1.0, "modes": [{"frequency_cm-1": 31, "symmetry": "Au", "allowed_in": "neither Raman nor infrared", "gruneisen_parameter": null, "slope_cm-1_per_GPa": null, "kinetic_energy_and_motion": "Pb 58%, Sn 26%, S 16%"}, {"frequency_cm-1": 34, "symmetry": "B1u", "allowed_in": "infrared", "gruneisen_parameter": null, "slope_cm-1_per_GPa": null, "kinetic_energy_and_motion": "Pb 46%, Sn 34%, S 20%"}, {"frequency_cm-1": 37, "symmetry": "B1g", "allowed_in": "Raman", "gruneisen_parameter": null, "slope_cm-1_per_GPa": null, "kinetic_energy_and_motion": "Pb 94%"}, {"frequency_cm-1": 41, "symmetry": "B3u", "allowed_in": "infrared", "gruneisen_parameter": null, "slope_cm-1_per_GPa": null, "kinetic_energy_and_motion": "Pb 95%"}, {"frequency_cm-1": 42, "symmetry": "Ag", "allowed_in": "Raman", "gruneisen_parameter": null, "slope_cm-1_per_GPa": null, "kinetic_energy_and_motion": "Pb 90%"}, {"frequency_cm-1": 43, "symmetry": "B3g", "allowed_in": "Raman", "gruneisen_parameter": null, "slope_cm-1_per_GPa": null, "kinetic_energy_and_motion": "Pb 95%"}, {"frequency_cm-1": 46, "symmetry": "Ag", "allowed_in": "Raman", "gruneisen_parameter": null, "slope_cm-1_per_GPa": null, "kinetic_energy_and_motion": "Pb 87%"}, {"frequency_cm-1": 50, "symmetry": "B2g", "allowed_in": "Raman", "gruneisen_parameter": null, "slope_cm-1_per_GPa": null, "kinetic_energy_and_motion": "Pb 92%"}, {"frequency_cm-1": 57, "symmetry": "B2u", "allowed_in": "infrared", "gruneisen_parameter": -0.4, "slope_cm-1_per_GPa": -0.6, "kinetic_energy_and_motion": "Pb 46%, Sn 39%"}, {"frequency_cm-1": 59, "symmetry": "B1u", "allowed_in": "infrared", "gruneisen_parameter": 3.3, "slope_cm-1_per_GPa": 5.7, "kinetic_energy_and_motion": "Pb 47%, Sn 33%, S 21%"}, {"frequency_cm-1": 60, "symmetry": "Au", "allowed_in": "neither Raman nor infrared", "gruneisen_parameter": 0.3, "slope_cm-1_per_GPa": 0.5, "kinetic_energy_and_motion": "Sn 46%, Pb 38%, S 16%"}, {"frequency_cm-1": 68, "symmetry": "B2g", "allowed_in": "Raman", "gruneisen_parameter": 1.3, "slope_cm-1_per_GPa": 2.5, "kinetic_energy_and_motion": "Sn 55%, Pb 22%, S 22%"}, {"frequency_cm-1": 71, "symmetry": "B3u", "allowed_in": "infrared", "gruneisen_parameter": 2.7, "slope_cm-1_per_GPa": 5.7, "kinetic_energy_and_motion": "Sn 62%, S 31%"}, {"frequency_cm-1": 74, "symmetry": "B2g", "allowed_in": "Raman", "gruneisen_parameter": 0.9, "slope_cm-1_per_GPa": 1.9, "kinetic_energy_and_motion": "Pb 69%, Sn 23%"}, {"frequency_cm-1": 75, "symmetry": "Ag", "allowed_in": "Raman", "gruneisen_parameter": 1.6, "slope_cm-1_per_GPa": 3.5, "kinetic_energy_and_motion": "Sn 69%, S 25%"}, {"frequency_cm-1": 80, "symmetry": "B1g", "allowed_in": "Raman", "gruneisen_parameter": 0.8, "slope_cm-1_per_GPa": 1.8, "kinetic_energy_and_motion": "Sn 86%"}, {"frequency_cm-1": 81, "symmetry": "B3g", "allowed_in": "Raman", "gruneisen_parameter": 0.8, "slope_cm-1_per_GPa": 1.9, "kinetic_energy_and_motion": "Sn 86%"}, {"frequency_cm-1": 94, "symmetry": "B3u", "allowed_in": "infrared", "gruneisen_parameter": -1.0, "slope_cm-1_per_GPa": -2.6, "kinetic_energy_and_motion": "Sn 39%, Pb 39%, S 22%"}, {"frequency_cm-1": 100, "symmetry": "B1u", "allowed_in": "infrared", "gruneisen_parameter": -0.2, "slope_cm-1_per_GPa": -0.5, "kinetic_energy_and_motion": "Pb 48%, Sn 26%, S 26%"}, {"frequency_cm-1": 144, "symmetry": "Ag", "allowed_in": "Raman", "gruneisen_parameter": -0.4, "slope_cm-1_per_GPa": -1.5, "kinetic_energy_and_motion": "Sn 64%, S 28%"}, {"frequency_cm-1": 149, "symmetry": "B2g", "allowed_in": "Raman", "gruneisen_parameter": 0.1, "slope_cm-1_per_GPa": 0.6, "kinetic_energy_and_motion": "Sn 69%, S 24%"}, {"frequency_cm-1": 169, "symmetry": "B2u", "allowed_in": "infrared", "gruneisen_parameter": -0.2, "slope_cm-1_per_GPa": -0.9, "kinetic_energy_and_motion": "S 77%, Sn 18%"}, {"frequency_cm-1": 180, "symmetry": "Ag", "allowed_in": "Raman", "gruneisen_parameter": 0.12, "slope_cm-1_per_GPa": 0.6, "kinetic_energy_and_motion": "S 93%"}, {"frequency_cm-1": 181, "symmetry": "B1u", "allowed_in": "infrared", "gruneisen_parameter": -0.31, "slope_cm-1_per_GPa": -1.6, "kinetic_energy_and_motion": "S 81%, Sn 16%"}, {"frequency_cm-1": 182, "symmetry": "Au", "allowed_in": "neither Raman nor infrared", "gruneisen_parameter": 0.87, "slope_cm-1_per_GPa": 4.7, "kinetic_energy_and_motion": "S 78%, Sn 20%; stretches Sn–S"}, {"frequency_cm-1": 182, "symmetry": "B1g", "allowed_in": "Raman", "gruneisen_parameter": -0.49, "slope_cm-1_per_GPa": -2.6, "kinetic_energy_and_motion": "S 95%"}, {"frequency_cm-1": 185, "symmetry": "B3u", "allowed_in": "infrared", "gruneisen_parameter": -0.2, "slope_cm-1_per_GPa": -1.1, "kinetic_energy_and_motion": "S 93%"}, {"frequency_cm-1": 186, "symmetry": "B2u", "allowed_in": "infrared", "gruneisen_parameter": 1.07, "slope_cm-1_per_GPa": 5.8, "kinetic_energy_and_motion": "S 95%; stretches Sn–S"}, {"frequency_cm-1": 187, "symmetry": "Au", "allowed_in": "neither Raman nor infrared", "gruneisen_parameter": 0.78, "slope_cm-1_per_GPa": 4.2, "kinetic_energy_and_motion": "S 98%; stretches Sn–S"}, {"frequency_cm-1": 187, "symmetry": "B2g", "allowed_in": "Raman", "gruneisen_parameter": -0.16, "slope_cm-1_per_GPa": -0.9, "kinetic_energy_and_motion": "S 93%"}, {"frequency_cm-1": 197, "symmetry": "B3g", "allowed_in": "Raman", "gruneisen_parameter": 0.21, "slope_cm-1_per_GPa": 1.2, "kinetic_energy_and_motion": "S 96%"}, {"frequency_cm-1": 197, "symmetry": "B3u", "allowed_in": "infrared", "gruneisen_parameter": -0.83, "slope_cm-1_per_GPa": -4.8, "kinetic_energy_and_motion": "S 79%, Sn 18%"}, {"frequency_cm-1": 208, "symmetry": "B3g", "allowed_in": "Raman", "gruneisen_parameter": 0.69, "slope_cm-1_per_GPa": 4.2, "kinetic_energy_and_motion": "S 99%; stretches Sn–S"}, {"frequency_cm-1": 208, "symmetry": "B1g", "allowed_in": "Raman", "gruneisen_parameter": 0.8, "slope_cm-1_per_GPa": 4.8, "kinetic_energy_and_motion": "S 99%; stretches Sn–S"}, {"frequency_cm-1": 214, "symmetry": "B1u", "allowed_in": "infrared", "gruneisen_parameter": -0.16, "slope_cm-1_per_GPa": -1.0, "kinetic_energy_and_motion": "S 87%"}, {"frequency_cm-1": 215, "symmetry": "Ag", "allowed_in": "Raman", "gruneisen_parameter": -0.87, "slope_cm-1_per_GPa": -5.4, "kinetic_energy_and_motion": "S 93%"}, {"frequency_cm-1": 222, "symmetry": "B2u", "allowed_in": "infrared", "gruneisen_parameter": 0.78, "slope_cm-1_per_GPa": 5.1, "kinetic_energy_and_motion": "S 90%; stretches Sn–S"}, {"frequency_cm-1": 223, "symmetry": "Au", "allowed_in": "neither Raman nor infrared", "gruneisen_parameter": 0.69, "slope_cm-1_per_GPa": 4.5, "kinetic_energy_and_motion": "S 91%; stretches Sn–S"}, {"frequency_cm-1": 242, "symmetry": "B2g", "allowed_in": "Raman", "gruneisen_parameter": 0.02, "slope_cm-1_per_GPa": 0.1, "kinetic_energy_and_motion": "S 95%"}, {"frequency_cm-1": 252, "symmetry": "B1g", "allowed_in": "Raman", "gruneisen_parameter": 1.52, "slope_cm-1_per_GPa": 11.2, "kinetic_energy_and_motion": "S 89%; stretches Sn–S"}, {"frequency_cm-1": 253, "symmetry": "B3g", "allowed_in": "Raman", "gruneisen_parameter": 1.51, "slope_cm-1_per_GPa": 11.2, "kinetic_energy_and_motion": "S 89%; stretches Sn–S"}, {"frequency_cm-1": 256, "symmetry": "Ag", "allowed_in": "Raman", "gruneisen_parameter": 0.46, "slope_cm-1_per_GPa": 3.5, "kinetic_energy_and_motion": "S 87%; stretches Sn–S"}, {"frequency_cm-1": 260, "symmetry": "B3u", "allowed_in": "infrared", "gruneisen_parameter": -0.02, "slope_cm-1_per_GPa": -0.1, "kinetic_energy_and_motion": "S 88%; stretches Sn–S"}, {"frequency_cm-1": 267, "symmetry": "B2g", "allowed_in": "Raman", "gruneisen_parameter": 0.62, "slope_cm-1_per_GPa": 4.8, "kinetic_energy_and_motion": "S 84%, Sn 16%; stretches Sn–S"}, {"frequency_cm-1": 271, "symmetry": "B3u", "allowed_in": "infrared", "gruneisen_parameter": 0.46, "slope_cm-1_per_GPa": 3.7, "kinetic_energy_and_motion": "S 92%; stretches Sn–S"}, {"frequency_cm-1": 272, "symmetry": "B1u", "allowed_in": "infrared", "gruneisen_parameter": 0.35, "slope_cm-1_per_GPa": 2.8, "kinetic_energy_and_motion": "S 76%, Sn 22%; stretches Sn–S"}, {"frequency_cm-1": 285, "symmetry": "B1u", "allowed_in": "infrared", "gruneisen_parameter": 0.16, "slope_cm-1_per_GPa": 1.3, "kinetic_energy_and_motion": "S 80%, Sn 19%; stretches Sn–S"}, {"frequency_cm-1": 288, "symmetry": "Ag", "allowed_in": "Raman", "gruneisen_parameter": 0.74, "slope_cm-1_per_GPa": 6.2, "kinetic_energy_and_motion": "S 78%, Sn 21%; stretches Sn–S"}, {"frequency_cm-1": 292, "symmetry": "B1u", "allowed_in": "infrared", "gruneisen_parameter": 0.55, "slope_cm-1_per_GPa": 4.7, "kinetic_energy_and_motion": "S 93%; stretches Sn–S"}, {"frequency_cm-1": 293, "symmetry": "B2g", "allowed_in": "Raman", "gruneisen_parameter": 0.67, "slope_cm-1_per_GPa": 5.7, "kinetic_energy_and_motion": "S 85%; stretches Sn–S"}, {"frequency_cm-1": 302, "symmetry": "B1u", "allowed_in": "infrared", "gruneisen_parameter": 0.63, "slope_cm-1_per_GPa": 5.5, "kinetic_energy_and_motion": "S 95%; stretches Sn–S"}, {"frequency_cm-1": 302, "symmetry": "B3u", "allowed_in": "infrared", "gruneisen_parameter": 0.54, "slope_cm-1_per_GPa": 4.7, "kinetic_energy_and_motion": "S 99%; stretches Sn–S"}, {"frequency_cm-1": 308, "symmetry": "B2g", "allowed_in": "Raman", "gruneisen_parameter": 0.45, "slope_cm-1_per_GPa": 4.0, "kinetic_energy_and_motion": "S 99%; stretches Sn–S"}, {"frequency_cm-1": 311, "symmetry": "Ag", "allowed_in": "Raman", "gruneisen_parameter": 0.46, "slope_cm-1_per_GPa": 4.2, "kinetic_energy_and_motion": "S 99%; stretches Sn–S"}, {"frequency_cm-1": 314, "symmetry": "Ag", "allowed_in": "Raman", "gruneisen_parameter": 0.44, "slope_cm-1_per_GPa": 4.1, "kinetic_energy_and_motion": "S 87%; stretches Sn–S"}, {"frequency_cm-1": 321, "symmetry": "B3u", "allowed_in": "infrared", "gruneisen_parameter": 0.5, "slope_cm-1_per_GPa": 4.7, "kinetic_energy_and_motion": "S 69%, Sn 30%; stretches Sn–S"}, {"frequency_cm-1": 324, "symmetry": "B2g", "allowed_in": "Raman", "gruneisen_parameter": 0.5, "slope_cm-1_per_GPa": 4.7, "kinetic_energy_and_motion": "S 84%, Sn 16%; stretches Sn–S"}], "bulk_modulus_GPa": 34, "percent_change_of_axes_for_1_percent_of_volume": {"a": 0.6, "b": 0.13, "c": 0.27}}, "ground_state": {"method": "r²SCAN+rVV10", "program": "dft", "energy_above_hull_meV_per_atom": 0, "magnetic_order": "none"}, "notes_on_the_results": {"notes": ["A separate calculation of its harmonic spectrum, by frozen waves, found no imaginary mode at its own wavevectors.", "The remaining notes are on the crystal's structure and ground state.", "Learned potentials relaxed some other structures of this formula and put them higher, and DFT didn't calculate them, so one may still be lower.", "Spin–orbit coupling narrows the gap in r²SCAN+rVV10 little, if at all. In our tests on such compounds of Pb, Bi or Po, that gap was typically 20 to 30% narrower than HSE06's, which may itself be too wide."]}, "run_times": {"this_property": ["r²SCAN+rVV10 relaxation in a fixed cell, 8 runs (20 atoms, 84 k-points): from 20 s (4 steps) to 33 s (7 steps) on 16 vCPUs (AMD EPYC), summing to 3.2 min.", "r²SCAN+rVV10 finite-difference Γ-point phonons with their ground state, 4 runs (20 atoms): from 2.7 min (48 k-points) to 11 min (198 k-points) on 16 vCPUs (Intel Xeon), summing to 32 min.", "Together these used 9.5 vCPU-hours."]}}